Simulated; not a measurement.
{"material": "A free film of tetragonal (P4₂/nmc) Hf0.5Zr0.5O2 with (112) faces, 5 layers of cations thick, at its crystal's own lattice, bare", "series": ["A free film of tetragonal (P4₂/nmc) Hf0.5Zr0.5O2 with (112) faces, at its crystal's own lattice, bare. What changes is the thickness.", "A free film of a compound in the phase tetragonal (P4₂/nmc) with (112) faces, 5 layers of cations thick, at its crystal's own lattice, bare. What changes is the compound.", "A free film of Hf0.5Zr0.5O2 with faces that come from the fluorite cube's {110}, 5 layers of cations thick, at its crystal's own lattice, bare. What changes is the phase and its face."], "method": "Plane-wave PAW DFT in VASP 6.6.1, with static nuclei and a 600 eV cutoff, on a neutral periodic film of Hf5Zr5O20 with 14 Å of vacuum and a dipole correction. It was cut from the crystal's r²SCAN+rVV10 structure (indexed on a cell of 3.580, 3.580 and 5.181 Å at 90.0°, 90.0° and 90.0°), with a face of 5.062 × 7.243 Å at 90.0°. Hf and Zr fill alternate planes, which cross the film. Energies are on a 2×1 k-mesh that is shifted off Γ. Levels are on a 2×2 one with Γ, which can miss a band's edge, and so are HSE06's energies, as differences from r²SCAN+rVV10's. One-shot HSE06 is HSE06's energy and levels on r²SCAN+rVV10's orbitals, without self-consistency. There is no vibrational energy, substrate or electrode. The learned potential PET-MAD, with an electrostatic term of ours, relaxed 232 arrangements of a face on 1 cut between the layers of cations, with the inside held, and then 43 whole films. It also relaxed 20 starts made from the forms that like films take at another thickness or strain, in a smaller cell or in a like compound, or from its own with Hf and Zr exchanged. With steps from PET-MAD, r²SCAN+rVV10 relaxed 10 structures, and this is the lowest. The others ended +0.00, +0.00, +0.04, +0.08, +0.08, +0.08, +0.08, +0.08 and +0.22 eV from it. One that only DFT keeps may have little or no barrier against leaving its phase. No larger cell was searched, and no other phase unless this film or a like one fell into it. Every atom was free, with no symmetry. The other functionals' values are single points on that structure and on its crystal's. By our own marks, a film keeps its phase if at most a twentieth of its middle layers' bonds break, as few are new, and as vectors they lie within 0.3 Å of the crystal's on average, and keep 40% of the differences between their lengths. A bond that moves by over 1.2 Å counts as broken.", "known_errors": ["r²SCAN+rVV10's bare surface energies, as means over Wulff shapes, against 17 measured on oxides, nearly all by calorimetry on powders: 28% off on average (our mark is 25%), and 7 are too large in size; the changes between them are 79% off (mark 50%), and 37 of 49 go the right way. This missed our marks. The measurements disagree too: monoclinic ZrO2 has 3.45 J/m² by its heat of solution (Radha et al., 2009), and 1.93 by that of adsorbing water (Drazin and Castro, 2015).", "r²SCAN+rVV10's shifts of the outer atoms, against 18 from diffraction on TiO2, Al2O3, MgO and ZnO: 64% off on average (our mark is 40%), and 12 are too large in size; 16 of 18 have the right sign. This missed our marks.", "The crystals' ionisation energies in HSE06, one-shot or self-consistent, against 9 from photoemission on oxides and GaN: 7% off on average (our mark is 10%), and 3 are too large in size; the changes between them are 71% off (mark 50%), and 24 of 27 go the right way. This missed our marks.", "A search with twice the effort, from another seed, found a lower form, by over 0.02 J/m², in 0 of 40 bare films that keep their phase. The largest gain was 0.00 J/m², or 0% of their mean surface energy.", "The records give the forms so found, but a film with no such start may have missed as much.", "In PBEsol, Quantum ESPRESSO's energies for each area differ from VASP's by 1.1% on average, in 82 of our bare films.", "On average over the 306 of our bare Hf0.5Zr0.5O2 films that had both, one-shot HSE06 differs from self-consistent HSE06 by 0.2% in the energy for each area, +0.05 eV (+0.6%) in the ionisation energy and +0.13 eV (+2.4%) in the gap."], "doubts": ["Some of these results are doubtful; see the notes after them."], "thickness_at_the_crystal's_density_nm": 0.91, "r²SCAN+rVV10_phase": "Of the 48 bonds that its middle has as cut, it has broken 2, and it has made 0 new. As vectors they lie 0.38 Å from the crystal's, and have 67% of the differences between their lengths. The coordination there is 7.4. So it has left its phase, as it was cut. Of the compound's crystals that we calculated, each turned and strained to fit, the nearest to its middle is tetragonal (P4₂/nmc), with the atoms a root-mean-square 0.30 Å off, and the next is polar orthorhombic (Pca2₁), at 0.50 Å. That is no close fit.", "energies": {"about": "The film's energy over that of its crystal, for the area of its two faces, so it's their mean.", "excess_energy_J_per_m2": {"r²SCAN+rVV10": 1.889, "r²SCAN": 1.64, "PBEsol": 1.544, "LDA": 1.808, "one-shot HSE06": 1.525, "HSE06": 1.525, "spread_as_percent_of_the_main_value": 19}, "the_compound's_usual_phase": "monoclinic (P2₁/c)", "the_film's_energy_over_that_phase's_crystal_meV_per_cation": {"r²SCAN+rVV10": 959.8, "r²SCAN": 864.6, "PBEsol": 813.2, "LDA": 912.3, "one-shot HSE06": 824.1, "HSE06": 822.8}, "its_own_crystal's_part_of_that_meV_per_cation": {"r²SCAN+rVV10": 94.9, "r²SCAN": 114.1, "PBEsol": 106.6, "LDA": 84.7, "one-shot HSE06": 125.9, "HSE06": 124.8}}, "r²SCAN+rVV10_stress": {"about": "The film's stress beyond its crystal's, as the mean of its two faces. It's positive where a face would shrink, and x is along the cell's first axis.", "excess_stress_N_per_m": {"xx": -2.52, "yy": 7.47, "xy": -0.03}}, "levels_eV": {"the_top's_vacuum_over_the_bottom's": {"r²SCAN+rVV10": 0.0, "r²SCAN": 0.0, "PBEsol": 0.0, "LDA": 0.0, "HSE06": 0.0}, "about_the_edges": "Against the vacuum beside each face. The film's own edges are its last filled and first empty levels, wherever in the film they lie.", "the_film's_own_edges": {"r²SCAN+rVV10": {"top": {"ionisation_energy": 6.37, "electron_affinity": 2.66}, "bottom": {"ionisation_energy": 6.38, "electron_affinity": 2.66}, "gap": 3.72}, "one-shot HSE06": {"top": {"ionisation_energy": 7.12, "electron_affinity": 2.18}, "bottom": {"ionisation_energy": 7.12, "electron_affinity": 2.18}, "gap": 4.94}, "HSE06": {"top": {"ionisation_energy": 7.07, "electron_affinity": 2.26}, "bottom": {"ionisation_energy": 7.07, "electron_affinity": 2.26}, "gap": 4.82}}}, "r²SCAN+rVV10_structure": {"about": "Coordinations are Hoppe's effective ones, with their weighted bond lengths. An anion's charge is Bader's, with its hydrogens'. A face's anions are those down to 1.2 Å under its outer layer of cations.", "space_group_within_0.05_A": "P2", "its_cut_leaves_two_like_faces": true, "the_crystal": {"coordination": 6.7, "bond_A": 2.15, "bader_charge_e": 2.68, "anions": ["8 O on 4 cations at 2.22 Å, -1.34 e"]}, "layers_of_cations_from_the_top": {"coordination": [5.3, 6.1, 7.4, 6.1, 5.3], "bond_A": [2.092, 2.114, 2.187, 2.113, 2.092], "bader_charge_e": [2.59, 2.64, 2.69, 2.64, 2.6]}, "spacings_between_them_A": [1.529, 1.92, 1.919, 1.53], "their_changes_from_the_crystal's_percent": [-15.6, 6.1, 6.0, -15.5], "each_face's_anions_and_any_foreign_ones_inside": {"top": ["2 O on 2 cations at 2.03 Å, -1.25 e", "2 O on 3 cations at 2.12 Å, -1.32 e"], "bottom": ["2 O on 2 cations at 2.03 Å, -1.25 e", "2 O on 3 cations at 2.12 Å, -1.31 e"]}, "cell_A": [[5.062, 0.0, 0.0], [0.0, 7.243, 0.0], [0.0, 0.0, 22.5]], "fractional_positions": {"O": "0.3689 0.8041 0.6884; 0.8352 0.3771 0.6745; 0.3562 0.2961 0.6568; 0.8143 0.8039 0.6494; 0.2745 0.5927 0.5859; 0.2792 0.0141 0.5831; 0.7797 0.0925 0.5803; 0.7744 0.5311 0.5725; 0.6775 0.8149 0.5155; 0.2068 0.3105 0.5124; 0.2066 0.8054 0.4876; 0.6776 0.3011 0.4846; 0.7744 0.5848 0.4276; 0.7795 0.0234 0.4198; 0.2793 0.1019 0.4169; 0.2744 0.5232 0.4141; 0.8144 0.3121 0.3507; 0.3552 0.8198 0.3432; 0.8339 0.7395 0.3256; 0.3694 0.3113 0.3116", "Zr": "0.5295 0.0248 0.6541; 0.0413 0.3144 0.6007; 0.4868 0.5580 0.5000; 0.0410 0.8015 0.3994; 0.5296 0.0904 0.3459", "Hf": "0.5616 0.5689 0.6525; 0.9914 0.8061 0.5700; 0.4892 0.0580 0.5000; 0.9914 0.3098 0.4301; 0.5615 0.5467 0.3475"}}, "notes_on_the_results": {"doubts": ["This film has left the phase that it was cut from, so its values are those of what it became, and its energy for each area isn't that phase's surface energy. "]}, "run_times": ["a crystal's r²SCAN+rVV10 relaxation in VASP, with steps from PET-MAD, 5 runs (12 to 24 atoms): 246 to 776 s each on 16 vCPUs (AMD EPYC, Intel Xeon).", "a search of the faces with the learned potential PET-MAD, 2 runs (30 atoms): 271 to 397 s each on 16 vCPUs (AMD EPYC).", "a film's r²SCAN+rVV10 relaxation in VASP, with steps from PET-MAD, 11 runs (30 atoms): 221 to 2,134 s each on 16 vCPUs (AMD EPYC, Intel Xeon).", "relaxations with the learned potential PET-MAD, 2 runs (30 atoms): 62 to 83 s each on 8 vCPUs (AMD EPYC, Intel Xeon).", "a film's single points in VASP, in r²SCAN+rVV10, r²SCAN, PBEsol and the LDA, with Bader's charges by critic2 (30 atoms): 234 s on 16 vCPUs (Intel Xeon).", "a film's one-shot HSE06 single point in VASP, after one in r²SCAN+rVV10 (30 atoms): 322 s on 16 vCPUs (AMD EPYC).", "a film's HSE06 single point in VASP, after one in r²SCAN+rVV10 (30 atoms): 2,404 s on 16 vCPUs (AMD EPYC).", "a crystal's single points in VASP, in r²SCAN+rVV10, r²SCAN, PBEsol and the LDA, with Bader's charges by critic2 (12 atoms): 160 s on 8 vCPUs (Intel Xeon).", "a crystal's one-shot HSE06 single point in VASP, after one in r²SCAN+rVV10, 3 runs (12 atoms): 203 to 254 s each on 8 vCPUs (AMD EPYC).", "a crystal's HSE06 single point in VASP, after one in r²SCAN+rVV10, 3 runs (12 atoms): 899 to 1,123 s each on 32 vCPUs (AMD EPYC).", "a crystal's single points in VASP, in r²SCAN+rVV10, r²SCAN, PBEsol and the LDA, with Bader's charges by critic2, 2 runs (12 atoms): 192 to 322 s each on 16 vCPUs (AMD EPYC)."]}